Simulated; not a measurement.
{"material": "amorphous SiO₂/largely crystalline HfO₂ with an oxide layer of 75% Sc and 25% Ti", "family": "dipole layers between amorphous silica and largely crystalline hafnia", "design": {"dopant": "Ti", "codopant": "Sc", "share": 75}, "added_cations_1e14_per_cm2": {"Sc": 5.44, "Ti": 1.81}, "method": "Learned potentials made this structure. NEP89 quenched the two films, and PET-MAD relaxed them, and then, with every mass set to 25 u, melted the middle of the stack at 5000 K, held it at 3200 K for 4.5 ps, cooled it to 1400 K in 9 ps and then to 100 K, and relaxed it. r²SCAN at 500 eV (PAW, Γ point, dipole correction) then relaxed it for up to 12 steps, towards 0.12 eV/Å. Atoms tagged 0 stayed where the potentials put them, and those tagged 2 moved as one body. The undoped stacks' and crystalline oxides' values were calculated beforehand in the DFT code, with the same PAW files. A threshold shift is the vacuum step of a blank, which is the same stack with a layer of HfO₂, less this stack's.", "check_against_measurements": "This method missed its check: for six elements, differences between mean shifts were 0.32 V off, where 0.25 was allowed and predicting no change gives 0.44. That supports a large change's direction, and not its size. The other quantities are unchecked. Measured with Sc alone, in other stacks: −0.05 V for a whole film of its oxide, with fixed charge taken out (Adachi et al., ECS Transactions 11(4), 157, 2007). Measured with Ti alone, in other stacks: about +0.25 V for 1 nm of its oxide (Maeng et al., Applied Physics Letters 96, 082905, 2010).", "limits": "There is no silicon channel, gate metal or fixed charge, and the layer was put at the interface by hand. The potentials have no explicit long-range electrostatics. PET-MAD's energies favour large dipoles more than r²SCAN's do, so it probably exaggerates differences between layers. The slab's free faces can set its gap. The melt's height is fixed by an assumed volume for each oxide, which the added thickness mostly repeats.", "note": "This is one small glass. Its step scatters from glass to glass by 0.6 to 1.2 V, depending on the layer, so only the mean of many is a prediction. A state's shares are as the DFT code divides it among the atoms, and another division would give other shares.", "zero_of_the_shifts": "The blank only adds HfO₂ to HfO₂, which should shift nothing, yet its vacuum step lies 0.26 ± 0.05 V from that of the stack with no layer, for an unknown cause. So the zero of these shifts is unsure by about that much, and those from the blank were mostly more negative than the measured ones. This layer's mean shift is negative from the blank and positive from the stack with no layer, so the calculation doesn't show which way it moves a threshold.", "threshold_shift_of_all_cells_V": {"mean": -0.134, "standard_error": 0.06, "cells": 128, "mean_from_the_stack_with_no_layer": 0.131}, "r2SCAN": {"vacuum_step_hafnia_less_silica_eV": -0.453, "slab_gap_eV": 3.422, "highest_filled_state_shares": {"O": 0.95, "Si": 0.0, "Hf": 0.04, "Sc": 0.0, "Ti": 0.0}, "lowest_empty_state_shares": {"O": 0.21, "Si": 0.0, "Hf": 0.04, "Sc": 0.01, "Ti": 0.74}, "threshold_shift_V": -0.431, "largest_force_left_eV_per_angstrom": 0.277, "dopants": {"Sc": {"effective_coordination_number": 4.86, "oxygen_bond_angstrom": 2.059, "share_of_its_oxygens_on_Si": 0.25, "share_of_its_oxygens_on_Hf": 0.75}, "Ti": {"effective_coordination_number": 4.71, "oxygen_bond_angstrom": 1.89, "share_of_its_oxygens_on_Si": 0.1, "share_of_its_oxygens_on_Hf": 0.9}}, "Si_O_Si_bridges": 44, "oxygens_on_one_Si": 8, "O_O_bonds": 0}, "structure_from_the_learned_potentials": {"cell_angstrom": [10.5, 10.5, 29.0], "elements": "O Si O O O O Si O O O Si O O Si O O Si Si Si O O Si O O O Si Si O Si O O O Si O O Si Si O O Si O Si O Si O O O O Si Si O O Si O O Si O O Si O O O O O O O Si O O O Si O O O Hf O O O O O Hf O O Hf O O Hf O O O Hf O O O Hf O O O Hf O Hf O O O O O O O O O O O Hf O O Hf Hf Hf O O Hf O O Hf Hf Hf Hf Hf Hf Hf O O O Hf Hf Hf O O O O O O Hf O Sc O Sc O Sc O Sc O O O O Sc Ti O O O O Sc Ti O O", "tags": "010010001011001101110100101100110100100110001000000100100001011101101111112212221112112212212112212111222112122222112122222121222111111121111212111111111111111111111", "positions_angstrom": [[7.891, 5.193, 6.476], [9.315, 1.982, 10.648], [6.822, 0.282, 8.205], [1.609, 0.13, 8.156], [1.779, 1.689, 10.441], [0.536, 1.276, 6.034], [8.693, 3.921, 7.14], [8.406, 7.182, 8.177], [3.774, 8.46, 12.485], [0.491, 7.145, 8.069], [8.77, 4.83, 10.192], [7.811, 1.712, 10.033], [2.058, 3.404, 5.526], [9.74, 7.282, 9.115], [9.84, 6.025, 10.162], [6.864, 8.324, 10.026], [4.563, 2.6, 8.414], [1.556, 6.526, 13.843], [2.94, 3.749, 13.797], [7.342, 5.556, 10.481], [5.439, 8.671, 7.909], [1.1, 7.804, 11.019], [3.94, 5.146, 5.387], [1.858, 6.798, 5.796], [2.172, 6.912, 10.11], [4.308, 0.776, 6.085], [6.321, 6.827, 10.568], [1.732, 9.278, 11.302], [6.03, 9.64, 9.059], [7.02, 7.79, 6.003], [5.35, 8.013, 14.593], [3.654, 0.479, 11.613], [7.302, 1.797, 8.471], [10.233, 8.378, 10.208], [4.41, 7.724, 5.641], [0.564, 7.515, 6.473], [5.296, 8.127, 12.989], [9.622, 7.086, 5.845], [4.414, 2.258, 5.337], [3.208, 1.968, 11.144], [9.392, 0.902, 11.817], [1.221, 1.483, 8.958], [6.127, 2.892, 8.512], [3.434, 6.524, 6.123], [4.237, 3.543, 14.707], [3.928, 3.719, 7.46], [5.436, 10.142, 5.728], [4.317, 1.161, 7.677], [8.194, 6.815, 6.596], [3.628, 3.622, 5.871], [8.135, 2.38, 7.187], [2.619, 5.339, 13.5], [0.884, 2.815, 6.455], [3.536, 6.479, 7.733], [10.137, 1.586, 9.297], [1.424, 10.497, 6.534], [8.848, 4.271, 8.7], [2.868, 0.084, 5.798], [5.616, 8.594, 6.292], [9.27, 3.571, 11.103], [0.703, 9.109, 6.215], [6.011, 6.952, 12.163], [3.136, 3.009, 12.343], [5.799, 0.008, 10.368], [10.112, 3.799, 6.366], [4.064, 2.602, 9.933], [3.575, 7.139, 9.278], [1.507, 2.741, 7.971], [4.919, 6.423, 9.853], [0.865, 7.046, 12.425], [3.342, 9.448, 11.233], [3.818, 8.76, 9.79], [5.313, 8.827, 18.533], [4.844, 0.908, 17.851], [10.078, 0.639, 22.134], [8.33, 10.023, 21.847], [10.083, 1.094, 20.006], [6.578, 9.701, 23.659], [8.329, 7.3, 21.655], [8.325, 2.05, 21.647], [10.37, 4.779, 17.938], [1.7, 3.058, 14.568], [6.76, 9.429, 16.448], [4.827, 8.554, 23.236], [1.685, 3.472, 17.696], [1.634, 5.949, 17.951], [1.326, 8.555, 23.24], [1.326, 4.777, 21.849], [4.514, 3.554, 17.81], [4.827, 10.024, 21.844], [8.326, 3.301, 23.233], [6.443, 0.767, 20.031], [8.328, 4.775, 21.847], [3.601, 9.068, 16.537], [8.294, 6.958, 19.081], [3.078, 2.008, 23.603], [3.082, 7.26, 23.612], [4.483, 6.117, 17.919], [6.577, 5.888, 22.138], [3.078, 8.566, 19.741], [0.462, 7.671, 16.274], [3.083, 0.815, 19.96], [4.825, 4.776, 21.848], [6.574, 7.26, 23.607], [6.576, 2.009, 23.601], [8.148, 10.065, 13.502], [9.98, 3.459, 16.512], [4.823, 7.301, 21.652], [8.393, 4.58, 18.583], [4.825, 2.05, 21.647], [10.073, 2.007, 23.606], [1.326, 10.025, 21.847], [3.076, 0.639, 22.132], [1.324, 7.303, 21.657], [2.161, 7.867, 14.616], [8.467, 2.634, 19.616], [8.328, 8.553, 23.238], [0.98, 2.043, 16.049], [3.076, 9.701, 23.66], [1.323, 2.052, 21.65], [4.826, 3.301, 23.233], [10.079, 9.7, 23.663], [10.074, 7.258, 23.615], [1.446, 7.31, 19.473], [10.076, 5.891, 22.141], [1.325, 2.067, 19.489], [1.325, 3.303, 23.235], [6.579, 0.638, 22.132], [3.076, 5.891, 22.14], [6.466, 10.178, 14.645], [4.48, 0.253, 14.642], [3.046, 6.01, 20.01], [10.151, 6.354, 19.933], [4.727, 7.256, 19.602], [3.107, 9.991, 18.276], [4.825, 2.185, 19.493], [6.576, 4.449, 23.661], [6.478, 3.328, 19.601], [6.013, 9.534, 12.681], [10.372, 3.533, 19.561], [6.511, 6.238, 19.984], [10.076, 4.448, 23.663], [6.904, 10.244, 18.353], [3.075, 4.449, 23.663], [10.053, 10.372, 14.03], [0.51, 6.077, 14.983], [6.35, 4.795, 18.044], [9.952, 8.908, 15.276], [5.174, 2.501, 16.02], [8.072, 1.488, 17.956], [5.537, 7.766, 16.665], [6.978, 6.706, 17.471], [6.783, 1.535, 15.146], [9.656, 6.7, 17.439], [3.06, 3.401, 19.827], [8.251, 2.469, 16.182], [3.077, 4.61, 18.431], [6.72, 3.733, 16.415], [8.152, 8.894, 19.013], [1.676, 0.208, 14.921], [9.759, 1.32, 15.284], [7.495, 10.31, 11.552], [3.096, 9.596, 14.87], [1.684, 0.928, 17.731], [1.287, 8.657, 17.959]]}, "structure_after_r2SCAN": {"cell_angstrom": [10.5, 10.5, 29.0], "elements": "O Si O O O O Si O O O Si O O Si O O Si Si Si O O Si O O O Si Si O Si O O O Si O O Si Si O O Si O Si O Si O O O O Si Si O O Si O O Si O O Si O O O O O O O Si O O O Si O O O Hf O O O O O Hf O O Hf O O Hf O O O Hf O O O Hf O O O Hf O Hf O O O O O O O O O O O Hf O O Hf Hf Hf O O Hf O O Hf Hf Hf Hf Hf Hf Hf O O O Hf Hf Hf O O O O O O Hf O Sc O Sc O Sc O Sc O O O O Sc Ti O O O O Sc Ti O O", "tags": "010010001011001101110100101100110100100110001000000100100001011101101111112212221112112212212112212111222112122222112122222121222111111121111212111111111111111111111", "positions_angstrom": [[7.891, 5.193, 6.476], [9.362, 1.986, 10.596], [6.822, 0.282, 8.205], [1.609, 0.13, 8.156], [1.698, 1.813, 10.438], [0.536, 1.276, 6.034], [8.693, 3.921, 7.14], [8.406, 7.182, 8.177], [4.082, 8.649, 12.208], [0.491, 7.145, 8.069], [8.744, 4.847, 10.188], [7.827, 1.706, 10.033], [2.058, 3.404, 5.526], [9.74, 7.282, 9.115], [9.793, 6.062, 10.188], [6.824, 8.336, 9.997], [4.563, 2.6, 8.414], [1.358, 6.988, 13.747], [2.49, 4.115, 13.635], [7.301, 5.551, 10.438], [5.439, 8.671, 7.909], [1.131, 8.043, 10.922], [3.94, 5.146, 5.387], [1.858, 6.798, 5.796], [2.177, 7.048, 10.095], [4.308, 0.776, 6.085], [6.304, 6.85, 10.582], [1.871, 9.448, 11.2], [6.03, 9.64, 9.059], [7.02, 7.79, 6.003], [5.073, 7.954, 14.55], [3.639, 0.7, 11.531], [7.302, 1.797, 8.471], [10.252, 8.479, 10.083], [4.41, 7.724, 5.641], [0.564, 7.515, 6.473], [5.404, 8.152, 13.011], [9.622, 7.086, 5.845], [4.414, 2.258, 5.337], [3.116, 2.174, 11.13], [9.539, 0.859, 11.72], [1.221, 1.483, 8.958], [6.127, 2.892, 8.512], [3.434, 6.524, 6.123], [3.587, 3.806, 14.746], [3.928, 3.719, 7.46], [5.436, 10.142, 5.728], [4.317, 1.161, 7.677], [8.194, 6.815, 6.596], [3.628, 3.622, 5.871], [8.135, 2.38, 7.187], [2.368, 5.745, 13.427], [0.884, 2.815, 6.455], [3.536, 6.479, 7.733], [10.116, 1.571, 9.219], [1.424, 10.497, 6.534], [8.848, 4.271, 8.7], [2.868, 0.084, 5.798], [5.616, 8.594, 6.292], [9.274, 3.565, 11.072], [0.703, 9.109, 6.215], [6.072, 6.932, 12.186], [2.908, 3.295, 12.255], [5.705, -0.007, 10.388], [10.112, 3.799, 6.366], [4.01, 2.732, 9.909], [3.575, 7.227, 9.25], [1.507, 2.741, 7.971], [4.88, 6.497, 9.883], [0.682, 7.36, 12.307], [3.497, 9.64, 11.081], [3.812, 8.886, 9.612], [4.846, 9.57, 18.382], [4.389, 1.64, 17.678], [9.622, 1.348, 21.964], [7.874, 10.731, 21.677], [9.645, 1.804, 19.828], [6.122, 10.409, 23.489], [7.873, 8.008, 21.485], [7.869, 2.758, 21.478], [9.922, 5.471, 17.738], [1.08, 3.57, 14.195], [6.343, 10.015, 16.264], [4.371, 9.262, 23.066], [1.267, 4.165, 17.496], [1.18, 6.629, 17.816], [0.87, 9.264, 23.07], [0.87, 5.485, 21.68], [4.117, 4.294, 17.763], [4.371, 10.732, 21.674], [7.87, 4.009, 23.064], [5.961, 1.432, 19.848], [7.872, 5.483, 21.678], [3.222, 9.772, 16.329], [7.845, 7.669, 18.95], [2.622, 2.717, 23.433], [2.626, 7.968, 23.442], [4.039, 6.842, 17.767], [6.121, 6.597, 21.968], [2.598, 9.281, 19.538], [-0.031, 8.347, 16.051], [2.646, 1.517, 19.783], [4.369, 5.484, 21.678], [6.118, 7.969, 23.437], [6.12, 2.717, 23.431], [7.621, 11.482, 13.295], [9.543, 4.149, 16.313], [4.367, 8.009, 21.482], [7.974, 5.304, 18.455], [4.369, 2.758, 21.478], [9.617, 2.716, 23.436], [0.87, 10.733, 21.677], [2.62, 1.348, 21.962], [0.868, 8.011, 21.487], [1.947, 8.431, 14.322], [8.048, 3.351, 19.463], [7.872, 9.261, 23.068], [0.562, 2.75, 15.9], [2.62, 10.41, 23.49], [0.867, 2.76, 21.48], [4.37, 4.009, 23.063], [9.623, 10.408, 23.493], [9.618, 7.966, 23.446], [0.981, 8.03, 19.282], [9.62, 6.599, 21.971], [0.883, 2.756, 19.32], [0.869, 4.011, 23.066], [6.123, 1.346, 21.962], [2.62, 6.599, 21.97], [6.123, 10.811, 14.488], [4.193, 0.431, 14.116], [2.592, 6.737, 19.843], [9.701, 7.081, 19.754], [4.272, 7.996, 19.44], [2.693, 10.691, 18.088], [4.39, 2.889, 19.376], [6.12, 5.157, 23.491], [6.062, 4.018, 19.487], [6.474, 9.376, 12.922], [9.961, 4.244, 19.368], [6.054, 6.955, 19.824], [9.62, 5.156, 23.494], [6.455, 10.939, 18.154], [2.619, 5.157, 23.493], [9.693, 11.129, 13.862], [0.318, 6.677, 14.942], [5.934, 5.496, 17.939], [9.506, 9.467, 14.822], [4.759, 3.176, 16.106], [7.624, 2.2, 17.824], [5.105, 8.341, 16.493], [6.572, 7.378, 17.351], [6.233, 2.097, 15.27], [9.211, 7.412, 17.233], [2.582, 4.116, 19.69], [7.805, 3.12, 16.023], [2.622, 5.331, 18.309], [6.318, 4.431, 16.312], [7.694, 9.608, 18.84], [1.28, 0.828, 14.726], [9.36, 1.887, 15.31], [7.398, 10.564, 11.582], [2.663, 10.15, 14.655], [1.268, 1.614, 17.556], [0.846, 9.315, 17.684]]}, "run_times": ["melt and quench of 2 cells with the learned potential PET-MAD, 64 runs (165 atoms): 2,443 to 5,454 s each on 4 vCPUs (AMD EPYC, Intel Xeon).", "r²SCAN relaxation, 128 runs (165 atoms): 82 to 1,142 s each on 16 vCPUs (AMD EPYC, Intel Xeon).", "HSE06 single point, 4 runs (165 atoms): 401 to 666 s each on 16 vCPUs (AMD EPYC)."]}